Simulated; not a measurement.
{"formula": "LiU2PuS4", "space_group": "P2/m", "property": "Bader charges", "method": {"name": "r²SCAN, with Bader's analysis of the density", "program": "our DFT code", "known_error": "In our tests on over 100 crystals, our DFT code's and VASP's mean charges of an element differed by 0.01 e in the median, and by about 0.3 e at most, in perchlorates, where our DFT code's match a calculation with all the electrons."}, "notes": ["A Bader charge is not an oxidation state: in a salt it's usually smaller, and in an alloy it also counts how the atoms share the space.", "Our own script averages the atoms' charges, and gives any maximum of the density on a bond between two like atoms of a non-metal or metalloid to those atoms.", "Electrons between the atoms, as in an electride, count as an atom's unless the density has a maximum there.", "The values leave out spin–orbit coupling.", "The remaining notes are on the crystal's structure and ground state.", "A partly filled 5f shell has several states in r²SCAN, and a calculation can end in one that is up to 0.1 eV per atom above the lowest, with another gap and another ranking of the magnetic orders. In our tests, r²SCAN's volumes for metals with moments on uranium, plutonium or americium ran from 6% too small to 15% too large.", "The ground state's moments on uranium and plutonium are the spins alone, without the orbital moments that spin–orbit coupling brings. The real moments on uranium and plutonium, and their order, may be quite different, and in many such metals they vanish.", "r²SCAN can give a metal moments that are too large, or that the real one lacks, and can choose the wrong order."], "caution": "The crystal's structure or ground state is in some doubt; see the notes after the results.", "structure": {"cell": {"a": 6.811, "b": 3.897, "c": 6.945, "beta": 109.21}, "sites": [["Li", "1a", 0, 0, 0], ["U", "1f", 0, 0.5, 0.5], ["U", "1g", 0.5, 0, 0.5], ["Pu", "1e", 0.5, 0.5, 0], ["S", "2m", 0.245, 0, 0.7559], ["S", "2n", 0.2417, 0.5, 0.2427]], "relaxed_in": "r²SCAN", "starting_structure": "a calculated one from the Alexandria database"}, "values": {"mean_charges_e": {"Li": 0.91, "U": 1.69, "Pu": 1.51, "S": -1.45}, "mean_basin_volumes_Å3": {"Li": 4.0, "U": 21.4, "Pu": 20.7, "S": 26.6}}, "ground_state": {"method": "r²SCAN", "program": "our DFT code", "energy_above_hull_meV_per_atom": 38, "magnetic_order": "antiferromagnetic"}, "notes_on_the_results": {"notes": ["The remaining notes are on the crystal's structure and ground state.", "In its magnetic order, a distortion shifts atoms by up to 0.02 Å, which is averaged out in the structure that is given.", "DFT can miss strong correlation in the 5f bands of uranium and plutonium, so the real states at the Fermi level may be quite different.", "Spin–orbit coupling takes the ground state's density of states at the Fermi level from 0.40 to 0.72 per eV per atom. So large a change may come from a sharp peak, and is then unreliable."]}, "run_times": {"this_property": ["Our DFT code, r²SCAN single point with Bader charges (16 atoms, 320 k-points, spin-polarised): 8.3 min on 16 vCPUs (Intel Xeon)."]}}